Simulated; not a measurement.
{"material": "amorphous SiO₂/largely crystalline HfO₂ with an oxide layer of 75% Na and 25% Tb", "family": "dipole layers between amorphous silica and largely crystalline hafnia", "design": {"dopant": "Na", "codopant": "Tb", "share": 25}, "added_cations_1e14_per_cm2": {"Na": 5.44, "Tb": 1.81}, "method": "Learned potentials made this structure. NEP89 quenched the two films, and PET-MAD relaxed them, and then, with every mass set to 25 u, melted the middle of the stack at 5000 K, held it at 3200 K for 4.5 ps, cooled it to 1400 K in 9 ps and then to 100 K, and relaxed it. r²SCAN in our DFT code at 500 eV (PAW, Γ point, dipole correction) then relaxed it for up to 12 steps, towards 0.12 eV/Å. Atoms tagged 0 stayed where the potentials put them, and those tagged 2 moved as one body. The undoped stacks' and crystalline oxides' values were calculated beforehand in our DFT code, with the same PAW files. A threshold shift is the vacuum step of a blank, which is the same stack with a layer of HfO₂, less this stack's. The learned potential is poor for open 4f shells, so it melted Y in place of Tb, and only the DFT relaxation tells the two apart. There Tb is trivalent, with its 4f electrons held in the core, so their levels are left out of the gap.", "check_against_measurements": "This method missed its check: for six elements, differences between mean shifts were 0.32 V off, where 0.25 was allowed and predicting no change gives 0.44. That supports a large change's direction, and not its size. The other quantities are unchecked. No measured shift was compared for Na. No measured shift was compared for Tb.", "limits": "There is no silicon channel, gate metal or fixed charge, and the layer was put at the interface by hand. The potentials have no explicit long-range electrostatics. PET-MAD's energies favour large dipoles more than r²SCAN's do, so it probably exaggerates differences between layers. The slab's free faces can set its gap. The melt's height is fixed by an assumed volume for each oxide, which the added thickness mostly repeats.", "note": "This is one small glass. Its step scatters from glass to glass by 0.6 to 1.2 V, depending on the layer, so only the mean of many is a prediction. A state's shares are as our DFT code divides it among the atoms, and another division would give other shares.", "caution": "Some of these results are doubtful; see the notes after them.", "zero_of_the_shifts": "The blank only adds HfO₂ to HfO₂, which should shift nothing, yet its vacuum step lies 0.26 ± 0.05 V from that of the stack with no layer, for an unknown cause. So the zero of these shifts is unsure by about that much, and those from the blank were mostly more negative than the measured ones.", "threshold_shift_of_all_cells_V": {"mean": -1.317, "standard_error": 0.083, "cells": 126, "mean_from_the_stack_with_no_layer": -1.059}, "r2SCAN": {"vacuum_step_hafnia_less_silica_eV": 0.368, "slab_gap_eV": 3.819, "highest_filled_state_shares": {"O": 0.95, "Si": 0.0, "Hf": 0.05, "Na": 0.0, "Tb": 0.0}, "lowest_empty_state_shares": {"O": 0.67, "Si": 0.2, "Hf": 0.01, "Na": 0.11, "Tb": 0.0}, "threshold_shift_V": -1.99, "largest_force_left_eV_per_angstrom": 0.105, "dopants": {"Na": {"effective_coordination_number": 3.6, "oxygen_bond_angstrom": 2.392, "share_of_its_oxygens_on_Si": 0.48, "share_of_its_oxygens_on_Hf": 0.76}, "Tb": {"effective_coordination_number": 5.67, "oxygen_bond_angstrom": 2.268, "share_of_its_oxygens_on_Si": 0.33, "share_of_its_oxygens_on_Hf": 0.83}}, "Si_O_Si_bridges": 41, "oxygens_on_one_Si": 14, "O_O_bonds": 0}, "structure_from_the_learned_potentials": {"cell_angstrom": [10.5, 10.5, 28.0], "elements": "O Si O Si O O O Si Si Si Si O O O O O O O Si O O O O O O O O Si Si O O O Si Si Si Si O O O O O Si O Si Si O O Si O O O Si Si Si O O Si O O O O O O O O O O Si Si O O Si O O O O Hf O Hf O Hf O O O O O O O Hf O O O O Hf O Hf Hf Hf Hf Hf O O O O O O O O Hf Hf O O O O O O O O Hf Hf O O Hf O Hf O O Hf O Hf O Hf O O Hf O Hf O Hf Hf O Hf O O Na O Tb O Tb Na Na O Na O O O Na Na", "tags": "11100011011101111000110011011101001011001111000111100000000100000100000112211211111112122112122122112222121111211122211212222222211211212212112211111111111111", "positions_angstrom": [[8.569, 6.24, 12.031], [2.82, 1.618, 12.236], [6.97, 2.25, 9.977], [8.991, 2.382, 6.188], [5.299, 9.043, 7.087], [9.316, 6.219, 5.102], [1.722, 8.593, 12.252], [7.918, 2.381, 14.063], [4.609, 7.704, 7.67], [1.901, 4.509, 11.266], [7.335, 2.947, 11.405], [1.319, 10.46, 9.85], [9.418, 9.768, 7.449], [1.704, 0.687, 12.855], [6.92, 5.601, 9.437], [2.995, 5.532, 11.79], [4.33, 5.168, 9.42], [3.86, 3.095, 7.975], [1.38, 1.75, 6.547], [6.755, 5.609, 5.094], [2.176, 3.147, 12.141], [4.869, 7.604, 9.272], [10.026, 8.776, 5.101], [5.055, 3.831, 5.836], [5.805, 6.627, 11.513], [7.746, 1.838, 12.502], [8.08, 2.36, 7.542], [5.484, 6.2, 9.994], [9.43, 5.181, 11.194], [10.101, 8.718, 9.777], [10.437, 7.407, 7.3], [8.724, 3.752, 11.11], [5.292, 5.45, 5.768], [2.692, 6.386, 6.119], [2.587, 0.814, 9.273], [8.342, 5.941, 8.728], [7.741, 6.657, 14.736], [9.63, 5.658, 9.627], [0.071, 2.704, 6.46], [8.96, 0.892, 5.483], [1.971, 4.225, 9.642], [0.873, 9.769, 12.842], [0.45, 5.064, 11.701], [10.257, 10.304, 10.267], [9.948, 10.167, 5.951], [8.339, 5.241, 7.287], [8.464, 3.611, 5.269], [7.73, 1.394, 8.84], [9.309, 1.781, 14.689], [10.063, 10.197, 11.85], [6.174, 3.939, 11.978], [4.161, 2.634, 6.453], [5.199, 0.071, 7.602], [8.218, 5.172, 5.668], [0.951, 0.298, 5.949], [2.693, 2.35, 5.781], [10.4, 7.28, 5.669], [2.547, 5.174, 7.212], [3.906, 0.121, 8.58], [9.07, 0.707, 9.576], [8.208, 7.57, 8.568], [5.4, 6.366, 7.135], [3.919, 6.022, 5.085], [6.625, 0.3, 8.31], [1.715, 1.569, 8.11], [3.214, 1.415, 10.65], [4.995, 1.237, 6.476], [9.597, 8.398, 8.299], [3.162, 4.442, 8.54], [3.12, 7.67, 7.013], [1.366, 6.71, 5.267], [7.154, 9.491, 17.148], [2.406, 7.303, 15.109], [1.8, 9.754, 22.911], [1.801, 6.256, 22.915], [2.872, 4.315, 14.885], [5.425, 4.52, 18.417], [1.798, 2.753, 22.912], [4.588, 8.164, 18.734], [0.332, 6.248, 19.29], [0.872, 0.989, 18.416], [5.482, 6.343, 19.263], [3.33, 7.428, 17.412], [2.615, 2.172, 18.765], [1.323, 0.47, 16.498], [4.205, 4.506, 20.902], [5.437, 5.437, 16.565], [9.455, 4.512, 20.9], [2.951, 8.005, 22.487], [6.053, 0.214, 17.04], [0.421, 9.763, 19.304], [9.458, 8.004, 20.902], [3.231, 9.837, 18.145], [2.948, 1.004, 22.484], [6.726, 1.007, 21.098], [6.926, 5.63, 13.214], [0.365, 9.754, 21.382], [5.616, 6.256, 21.386], [9.893, 8.087, 18.593], [7.192, 6.378, 16.574], [9.452, 1.01, 20.899], [1.48, 4.506, 21.097], [9.491, 9.758, 22.85], [9.489, 2.758, 22.851], [7.89, 4.018, 14.034], [9.493, 6.256, 22.857], [6.207, 8.099, 17.192], [9.599, 1.174, 17.53], [2.353, 8.97, 16.333], [1.917, 4.08, 18.772], [6.73, 4.507, 21.096], [0.716, 4.3, 17.298], [0.241, 2.837, 19.328], [5.506, 9.857, 19.332], [4.201, 1.005, 20.901], [7.052, 6.255, 22.914], [4.242, 9.757, 22.859], [0.275, 9.545, 14.322], [4.907, 0.942, 15.286], [8.197, 1.006, 22.483], [3.478, 4.756, 17.807], [4.242, 6.253, 22.855], [8.201, 8.005, 22.486], [1.485, 8.005, 21.096], [2.948, 4.503, 22.486], [7.049, 2.758, 22.913], [6.732, 8.004, 21.097], [5.612, 2.757, 21.385], [7.051, 9.754, 22.912], [4.404, 1.015, 18.518], [8.892, 6.639, 17.55], [5.613, 9.755, 21.386], [8.118, 9.584, 15.843], [4.204, 1.951, 16.725], [0.362, 2.756, 21.382], [0.342, 8.559, 16.913], [8.199, 4.506, 22.485], [1.476, 1.005, 21.095], [9.828, 0.172, 15.789], [0.364, 6.257, 21.386], [5.553, 2.651, 19.215], [3.544, 5.837, 15.872], [4.207, 8.011, 20.904], [4.239, 2.755, 22.854], [7.787, 8.164, 11.094], [5.057, 5.829, 14.076], [9.404, 4.643, 18.553], [7.362, 4.572, 17.794], [4.11, 4.123, 13.155], [3.519, 7.567, 13.092], [7.991, 0.958, 19.142], [6.605, 1.829, 14.801], [0.967, 3.165, 15.303], [8.188, 9.28, 18.396], [3.801, 9.807, 15.197], [4.053, 1.781, 13.28], [1.747, 7.43, 10.496], [10.223, 7.336, 14.99]]}, "structure_after_r2SCAN": {"cell_angstrom": [10.5, 10.5, 28.0], "elements": "O Si O Si O O O Si Si Si Si O O O O O O O Si O O O O O O O O Si Si O O O Si Si Si Si O O O O O Si O Si Si O O Si O O O Si Si Si O O Si O O O O O O O O O O Si Si O O Si O O O O Hf O Hf O Hf O O O O O O O Hf O O O O Hf O Hf Hf Hf Hf Hf O O O O O O O O Hf Hf O O O O O O O O Hf Hf O O Hf O Hf O O Hf O Hf O Hf O O Hf O Hf O Hf Hf O Hf O O Na O Tb O Tb Na Na O Na O O O Na Na", "tags": "11100011011101111000110011011101001011001111000111100000000100000100000112211211111112122112122122112222121111211122211212222222211211212212112211111111111111", "positions_angstrom": [[8.56, 6.244, 11.981], [2.814, 1.599, 12.213], [6.92, 2.256, 9.946], [8.991, 2.382, 6.188], [5.299, 9.043, 7.087], [9.316, 6.219, 5.102], [1.59, 8.551, 12.197], [7.867, 2.42, 14.015], [4.609, 7.704, 7.67], [1.878, 4.465, 11.249], [7.288, 2.972, 11.367], [1.299, 10.478, 9.841], [9.418, 9.768, 7.449], [1.716, 0.636, 12.801], [6.916, 5.596, 9.421], [2.96, 5.505, 11.759], [4.328, 5.178, 9.404], [3.86, 3.095, 7.975], [1.38, 1.75, 6.547], [6.755, 5.609, 5.094], [2.135, 3.106, 12.113], [4.88, 7.61, 9.26], [10.026, 8.776, 5.101], [5.055, 3.831, 5.836], [5.818, 6.672, 11.484], [7.683, 1.857, 12.459], [8.08, 2.36, 7.542], [5.485, 6.209, 9.983], [9.406, 5.162, 11.17], [10.094, 8.732, 9.772], [10.437, 7.407, 7.3], [8.692, 3.743, 11.036], [5.292, 5.45, 5.768], [2.692, 6.386, 6.119], [2.583, 0.805, 9.27], [8.342, 5.941, 8.728], [7.694, 6.714, 14.678], [9.644, 5.662, 9.607], [0.071, 2.704, 6.46], [8.96, 0.892, 5.483], [1.962, 4.201, 9.622], [0.818, 9.765, 12.816], [0.428, 5.029, 11.67], [10.24, 10.323, 10.256], [9.948, 10.167, 5.951], [8.339, 5.241, 7.287], [8.464, 3.611, 5.269], [7.715, 1.404, 8.838], [9.229, 1.782, 14.638], [10.02, 10.238, 11.833], [6.134, 3.981, 11.902], [4.161, 2.634, 6.453], [5.199, 0.071, 7.602], [8.218, 5.172, 5.668], [0.951, 0.298, 5.949], [2.693, 2.35, 5.781], [10.4, 7.28, 5.669], [2.547, 5.174, 7.212], [3.906, 0.121, 8.58], [9.055, 0.723, 9.558], [8.208, 7.57, 8.568], [5.4, 6.366, 7.135], [3.919, 6.022, 5.085], [6.625, 0.3, 8.31], [1.715, 1.569, 8.11], [3.227, 1.406, 10.633], [4.995, 1.237, 6.476], [9.597, 8.398, 8.299], [3.162, 4.442, 8.54], [3.12, 7.67, 7.013], [1.366, 6.71, 5.267], [7.071, 9.611, 17.089], [2.294, 7.383, 15.066], [1.714, 9.905, 22.824], [1.715, 6.407, 22.828], [2.827, 4.382, 14.854], [5.347, 4.672, 18.354], [1.712, 2.905, 22.824], [4.495, 8.317, 18.668], [0.281, 6.376, 19.198], [0.794, 1.129, 18.361], [5.399, 6.496, 19.184], [3.232, 7.558, 17.356], [2.528, 2.329, 18.684], [1.256, 0.62, 16.431], [4.119, 4.657, 20.815], [5.343, 5.606, 16.508], [9.369, 4.663, 20.813], [2.865, 8.156, 22.4], [5.996, 0.351, 16.973], [0.353, 9.893, 19.222], [9.372, 8.155, 20.815], [3.146, 9.977, 18.064], [2.861, 1.156, 22.397], [6.64, 1.158, 21.011], [6.896, 5.67, 13.182], [0.279, 9.905, 21.295], [5.53, 6.407, 21.299], [9.807, 8.229, 18.535], [7.104, 6.532, 16.52], [9.366, 1.162, 20.812], [1.394, 4.657, 21.01], [9.405, 9.909, 22.763], [9.403, 2.91, 22.764], [7.872, 4.054, 13.932], [9.407, 6.407, 22.77], [6.107, 8.244, 17.132], [9.523, 1.267, 17.469], [2.281, 9.085, 16.264], [1.814, 4.259, 18.714], [6.644, 4.658, 21.009], [0.665, 4.458, 17.201], [0.161, 2.989, 19.234], [5.414, 10.006, 19.244], [4.115, 1.157, 20.814], [6.966, 6.407, 22.827], [4.156, 9.908, 22.772], [0.247, 9.582, 14.305], [4.867, 0.99, 15.254], [8.111, 1.158, 22.396], [3.399, 4.868, 17.747], [4.156, 6.404, 22.768], [8.115, 8.156, 22.399], [1.399, 8.156, 21.008], [2.862, 4.655, 22.398], [6.963, 2.909, 22.826], [6.646, 8.156, 21.01], [5.526, 2.908, 21.298], [6.965, 9.906, 22.825], [4.299, 1.174, 18.451], [8.801, 6.793, 17.501], [5.527, 9.906, 21.299], [8.018, 9.654, 15.772], [4.081, 2.038, 16.612], [0.276, 2.907, 21.295], [0.23, 8.727, 16.838], [8.113, 4.658, 22.398], [1.39, 1.156, 21.008], [9.758, 0.201, 15.773], [0.278, 6.408, 21.299], [5.478, 2.789, 19.117], [3.442, 5.926, 15.843], [4.121, 8.162, 20.817], [4.153, 2.906, 22.767], [7.758, 8.214, 11.171], [5.026, 5.872, 14.006], [9.321, 4.769, 18.459], [7.268, 4.731, 17.703], [4.086, 4.125, 13.153], [3.428, 7.587, 13.054], [7.865, 1.134, 19.038], [6.519, 1.96, 14.749], [1.178, 2.966, 15.459], [8.105, 9.424, 18.338], [3.748, 9.856, 15.125], [4.036, 1.778, 13.254], [1.461, 7.224, 10.577], [10.261, 7.323, 14.982]]}, "notes_on_the_results": {"known_limit": "Where our DFT code holds a lanthanide's 4f shell in the core, it uses pslibrary's PAW files with an added f projector. That projector was set by agreement with VASP, so a repeat in VASP isn't wholly independent. "}, "run_times": ["melt and quench of 2 cells with the learned potential PET-MAD, 64 runs (158 atoms): 2,491 to 6,196 s each on 4 vCPUs (AMD EPYC, Intel Xeon).", "r²SCAN relaxation in our DFT code, 127 runs (158 atoms): 100 to 1,220 s each on 16 vCPUs (AMD EPYC, Intel Xeon).", "HSE06 single point in our DFT code, 4 runs (158 atoms): 748 to 918 s each on 16 vCPUs (Intel Xeon)."]}